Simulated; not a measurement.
{"fragment": "C2H4", "formula": "C2H4", "face": "δ-Ni₂Si(100)", "about": "Part of a network of reactions for the thermal atomic layer deposition of Ni2Si on itself. The slab was cut from the crystal at rev-vdW-DF2's lattice (a = 5.016, b = 3.715, c = 7.040 Å), and is 6.9 Å thick, with its lowest 44% of atoms held and Ni outermost. In rev-vdW-DF2 it had the lowest surface energy, by only 1 to 3%, of 57 endings of 9 low-index faces that aren't polar, each in its smallest cell, at chemical potentials midway between those of the film's equilibria with its two neighbouring solids. In rev-vdW-DF2's tests of this slab with Cl, CO and an adatom, a finer k-mesh than the energies' moved an energy of adsorption by up to 0.007 eV (0.5%), a wider cell (where the site was the same) by 0.009 eV (0.7%), and more held layers by 0.07 eV (5.0%), where the percentages are of those energies' mean size. The film is taken to be this form of the crystal, though it may grow in another, or be amorphous.", "method": "Plane-wave PAW DFT. rev-vdW-DF2 made the structures and vibrations, from starts that learned potentials proposed, and r²SCAN+rVV10, optB88-vdW and RPBE are single points on those structures. optB88-vdW is close kin to rev-vdW-DF2, so their agreement shows little, and RPBE has no dispersion, so it binds large fragments too weakly. A star marks what is adsorbed. Each fragment is alone in its cell on a clean face, where a film that grows is crowded and rough. Energies are electronic, with no zero-point energy unless they say so. The slab is Ni48Si24, with its lowest 32 atoms held, in a cell of 1.05 nm² by 22.5 Å, with a dipole correction. Its k-mesh is 2×2 shifted for structures and 3×3 for energies, which are extrapolated from a Gaussian smearing of 0.2 eV. Each energy had a search for lower electronic states. rev-vdW-DF2's also tested for a magnet, and the other methods have spin only where it found one. Free molecules and solids were relaxed in rev-vdW-DF2 too, in cells and meshes of their own, and each method has one cutoff for them and the slab. Atoms count as bonded within 1.22 times the sum of their covalent radii plus 0.1 Å, and hollows of different stacking aren't told apart. Wavenumbers are with the slab held still, so by the reduced mass the stretch of a bond to one of its atoms is too low, by up to about half where that atom is much the lighter.", "search": "The learned potential PET-MAD relaxed 40 starts, which were made by docking it at random sites. It then tried 16 changes to the lowest. Another learned potential relaxed 96 more starts. DFT relaxed 4 of the proposed structures.", "known_errors": ["Against 9 binding energies of H, O and small molecules on Ru, Rh and Ir, derived from measurements, the mean absolute error was 0.33 eV (29% of the mean size) in rev-vdW-DF2, 0.49 (43%) in r²SCAN+rVV10, 0.33 (29%) in optB88-vdW and 0.29 (25%) in RPBE. In rev-vdW-DF2, all of them were too strong. RPBE's error is mostly that of NH₃ and two alkanes, which it binds too weakly or not at all. In rev-vdW-DF2, 7 differences between them of over 0.2 eV (0.61 on average) were 25% off, and 100% had the right sign. So rev-vdW-DF2 missed our pass mark (0.2 eV and 25%, with differences under 50% off and 85% right in sign). Trends between faces are barely tested. No measured case had a halogen, a precursor or a large ligand, or was on Mo or a compound.", "A random 75 early fragments were searched again, about three times as hard and from another seed. In rev-vdW-DF2 that found a state over 0.1 eV lower (3% of a mean formation energy) in 6 of them, by at most 0.8 eV. The larger ones among them had had about 50 to 65 starts on PET-MAD, where later ones have 112."], "adsorption_energy_eV": {"reaction": "C2H4(g) → C2H4*", "rev-vdW-DF2": -1.36, "r²SCAN+rVV10": -1.53, "optB88-vdW": -1.32, "RPBE": -0.79, "range": "0.74 eV, 59% of their mean size (0.21 eV without RPBE)", "signs": "agree"}, "formation_energy_eV": {"reaction": "2 CH4(g) → C2H4* + 2 H2(g)", "rev-vdW-DF2": 1.0, "r²SCAN+rVV10": 1.09, "optB88-vdW": 1.0, "RPBE": 1.64, "range": "0.64 eV, 54% of their mean size (0.09 eV without RPBE)", "signs": "agree"}, "desorption": {"about": "Whole, by detailed balance with an ideal gas, assuming that every collision sticks with no barrier, on 15 sites a nm². It may react sooner. The adsorbate's atoms vibrate harmonically on a rigid slab, with imaginary modes and those under 50 cm⁻¹ raised to that, which understates the entropy of what is loosely bound.", "°C": [200, 300, 400], "rev-vdW-DF2_zero_point_change_on_adsorbing_eV": 0.06, "free_energy_of_adsorption_at_10_Pa_eV": {"rev-vdW-DF2": [-0.18, 0.05, 0.28], "r²SCAN+rVV10": [-0.35, -0.12, 0.11], "optB88-vdW": [-0.14, 0.09, 0.32], "RPBE": [0.39, 0.62, 0.85]}, "log10_rate_constant_per_s": {"rev-vdW-DF2": [2.3, 4.6, 6.2], "r²SCAN+rVV10": [0.4, 3.1, 4.9], "optB88-vdW": [2.7, 4.9, 6.5], "RPBE": [8.3, 9.6, 10.5], "range": [7.9, 6.5, 5.6], "range_without_RPBE": [2.3, 1.8, 1.6]}}, "in_rev-vdW-DF2": {"bonded": "C to 1 Ni (×2)", "bonds_to_the_slab_Å": {"C1–Ni(s)": [2.06], "C4–Ni(s)": [2.08]}, "own_bonds_Å": {"C1–H2": 1.09, "C1–H3": 1.09, "C1–C4": 1.4, "C4–H5": 1.09, "C4–H6": 1.09}, "bader_charge_e": -0.08, "bader_charges_e": {"C1": -0.12, "H2": 0.04, "H3": 0.04, "C4": -0.12, "H5": 0.04, "H6": 0.04}, "work_function_eV": {"clean": 4.95, "with_it": 4.63}, "d_band_centre_of_the_bonded_atoms_when_clean_eV": -1.33, "largest_move_of_a_slab_atom_Å": 0.13, "wavenumbers_cm-1": "65 81 82 300 408 614 800 900 910 919 1190 1221 1414 1493 3034 3037 3106 3130", "poses_and_their_eV_above_it_on_the_structures_mesh": [["C to 1 Ni (×2)", 0.0], ["C to 1 Ni; C to 2 Ni", 0.28]], "structure_Å": "C1 0.00 0.00 2.11; H2 1.04 -0.24 2.32; H3 -0.30 1.03 2.31; C4 -0.95 -1.01 2.03; H5 -0.67 -2.06 2.17; H6 -2.01 -0.79 2.17; Ni(s) -0.38 -0.42 0.13"}, "run_times": ["a search for a fragment's poses with the learned potential PET-MAD (78 atoms): 220 s on 16 vCPUs (AMD EPYC).", "relaxations with a learned potential, and not DFT (78 atoms): 17 s on one shared H100.", "rev-vdW-DF2 relaxation of a slab, 5 runs (72 to 78 atoms): 23 to 259 s each on 16 vCPUs (AMD EPYC).", "rev-vdW-DF2 single point on a slab, with a search for lower electronic states, 3 runs (72 to 78 atoms): 21 to 336 s each on 16 vCPUs (AMD EPYC).", "r²SCAN+rVV10 single point on a slab, with a search for lower electronic states, 2 runs (72 to 78 atoms): 89 to 115 s each on 16 vCPUs (AMD EPYC).", "optB88-vdW single point on a slab, with a search for lower electronic states, 2 runs (72 to 78 atoms): 32 to 101 s each on 16 vCPUs (AMD EPYC, Intel Xeon).", "RPBE single point on a slab, with a search for lower electronic states, 2 runs (72 to 78 atoms): 26 to 47 s each on 16 vCPUs (AMD EPYC).", "rev-vdW-DF2 force constants of an adsorbate by finite differences in the DFT code (78 atoms): 521 s on 16 vCPUs (AMD EPYC)."]}